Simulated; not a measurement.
{"formula": "(NH4)2C6O8N6", "space_group": "C2/m", "property": "band gap", "method": {"name": "HSE06, without phonons or spin–orbit coupling, but for the values that name the coupling", "program": "dft", "known_error": ""}, "notes": ["HSE06's band edges were sought on its k-mesh, at points where the ground state's bands lie at or near their edges, and where its own levels pointed to a narrower gap. So a place that symmetry doesn't fix is usually taken from those bands, and is only rough.", "Coordinates of k are in the reciprocal axes of the conventional cell."], "structure": {"cell": {"a": 12.098, "b": 9.772, "c": 5.105, "beta": 114.48}, "sites": [["C", "4g", 0, 0.0731, 0], ["C", "8j", 0.0795, 0.1098, 0.8693], ["H", "4i", 0.2449, 0, 0.6521], ["H", "4i", 0.3958, 0, 0.7839], ["H", "8j", 0.1814, 0.413, 0.5162], ["O", "8j", 0.0586, 0.3424, 0.8246], ["O", "8j", 0.1845, 0.2421, 0.683], ["N", "4i", 0.1261, 0, 0.7958], ["N", "4i", 0.3189, 0, 0.598], ["N", "8j", 0.109, 0.2389, 0.7909]], "relaxed_in": "r²SCAN+rVV10", "starting_structure": "a measured one from the Crystallography Open Database"}, "values": {"band_gap_eV": 1.64, "gap_type": "indirect", "valence_top_at": "zone-boundary point k = (1, 0, −0.5)", "conduction_bottom_at": "zone-boundary point k = (1, 0, 0)", "least_direct_gap_eV": 1.97, "least_direct_gap_at": "near k = (1.24, 0, −0.37)", "band_gap_with_spin_orbit_eV": 1.64}, "ground_state": {"method": "r²SCAN+rVV10", "program": "dft", "energy_above_hull_meV_per_atom": 527, "band_gap_eV": 1.13, "magnetic_order": "none"}, "notes_on_the_results": {"notes": ["Spin–orbit coupling doesn't change the gap in r²SCAN on this structure, and so is taken not to change HSE06's.", "The remaining notes are on the crystal's structure and ground state.", "Its volume ends 5% smaller than in the measured structure from which it began. The calculation leaves out thermal and zero-point expansion."]}, "run_times": {"this_property": ["HSE06 single point with band energies (30 atoms, 75 k-points, bands at 6 k-points): 27 s on 16 vCPUs (AMD EPYC).", "r²SCAN single point (30 atoms, 36 k-points): 10 s on 4 vCPUs (Intel Xeon).", "r²SCAN single point (30 atoms, 144 k-points): 7 s on 16 vCPUs (AMD EPYC).", "r²SCAN single point with band energies, 3 runs (30 atoms, 36 k-points): from 3 s (bands at 17 k-points) to 10 s (bands at 108 k-points) on 16 vCPUs (AMD EPYC), summing to 20 s.", "r²SCAN+SOC single point with band energies (30 atoms, 36 k-points, with a search for the band edges over many further k-points): 14 s on 16 vCPUs (AMD EPYC).", "Together these used 19 vCPU-minutes.", "Of these, the runs added for a study of the band edges with spin–orbit coupling (methods run: r²SCAN, r²SCAN+SOC) used 12 vCPU-minutes.", "A calculation may also rest on runs that weren't added for it."]}}